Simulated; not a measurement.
{"formula": "La3N2I3", "space_group": "Cmcm", "property": "orbital make-up of the electronic states", "method": {"name": "r²SCAN+rVV10, with Löwdin's projections of the states", "program": "our DFT code", "known_error": "In our tests on 61 crystals, our DFT code and VASP agreed within 0.05 eV on a centre and 1 point on a share nine times in ten, but another choice of orbitals often changes a share by 10 to 60% of itself, and typically moves a centre by 0.1 eV, or by 0.3 for an early metal's d and 0.7 for a metal's p."}, "notes": ["Our DFT code projects the states on free atoms' orbitals, made orthogonal by Löwdin's method, and our own script averages over energy, so counts and shares are approximate.", "A shell's centre is the mean energy of the middle 80% of its filled states, over all its element's atoms, and its marks are the means around their 10% and 90% points. Its count includes its share of the bonds, so a formally empty shell has one too.", "What a shell has below the lowest energy that is counted, as in the 2s bands of N, O and F, is left out, so its count can be short.", "Energies are from the valence-band top, and states are counted down to −12 eV. A shell may have gaps between its marks, so its centre is a mean and needn't be a level. Weight in a distant band can pull a mark far out, and the centre too.", "The shares of the highest filled and the lowest empty state are means over any states that are degenerate with them. Those within 0.3 eV can differ, since a flatter band nearby can outweigh that state.", "The rest of the states lies in shells that aren't named, such as most elements' outer s, or in no orbital, as between the atoms. Most metals' empty p shells aren't projected on, so their neighbours' counts and shares take in part of that weight.", "The d shell of La is wide enough to take in part of the neighbours' states, so its weight in the filled states can be too high.", "The f shell of La is empty in the free atom, so its count is mixed in from other states, and its weight in the filled states depends much on the projection.", "r²SCAN puts the empty f levels of La too low, so their share of the lowest empty states can be too high.", "These states are calculated without spin–orbit coupling, which would split I 5p.", "The remaining notes are on the crystal's structure and ground state.", "The gap in r²SCAN+rVV10 is typically 20 to 30% too narrow, by our tests."], "structure": {"cell": {"a": 4.159, "b": 15.835, "c": 14.197}, "sites": [["La", "4c", 0, 0.2233, 0.25], ["La", "8f", 0, 0.1641, 0.5314], ["N", "8f", 0, 0.2665, 0.0866], ["I", "4c", 0, 0.8838, 0.25], ["I", "8f", 0, 0.4308, 0.6204]], "relaxed_in": "r²SCAN+rVV10", "starting_structure": "a calculated one from the Alexandria database"}, "values": {"filled_shells": {"La 5d": {"electrons_per_atom": 1.6, "centre_eV": -1.91, "lower_mark_eV": -6.8, "upper_mark_eV": -0.6}, "La 4f": {"electrons_per_atom": 0.2, "centre_eV": -0.9, "lower_mark_eV": -4.3, "upper_mark_eV": -0.2}, "N 2p": {"electrons_per_atom": 3.9, "centre_eV": -0.84, "lower_mark_eV": -1.9, "upper_mark_eV": -0.2}, "I 5p": {"electrons_per_atom": 5.2, "centre_eV": -2.65, "lower_mark_eV": -3.7, "upper_mark_eV": -1.2}}, "shares_within_0.3_eV_of_the_valence_band_top_percent": {"N 2p": 65, "La 5d": 11, "I 5p": 10, "La 4f": 9, "the rest": 5}, "shares_within_0.3_eV_of_the_conduction_band_bottom_percent": {"La 5d": 74, "I 5p": 10, "La 4f": 4, "N 2p": 3, "the rest": 9}, "shares_of_the_highest_filled_state_percent": {"N 2p": 73, "La 4f": 11, "La 5d": 7, "I 5p": 3, "the rest": 6}, "shares_of_the_lowest_empty_state_percent": {"La 5d": 75, "I 5p": 12, "La 4f": 3, "N 2p": 3, "the rest": 7}}, "ground_state": {"method": "r²SCAN+rVV10", "program": "our DFT code", "energy_above_hull_meV_per_atom": 44, "magnetic_order": "none"}, "run_times": {"this_property": ["Our DFT code, r²SCAN+rVV10 single point with density of states (16 atoms, 108 k-points, 784-point k-mesh for the density of states): 1.8 min on 16 vCPUs (Intel Xeon)."]}}